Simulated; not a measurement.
{"formula": "LiC2HO4·H2O", "space_group": "P1", "property": "orbital make-up of the electronic states", "method": {"name": "r²SCAN, with Löwdin's projections of the states", "program": "our DFT code", "known_error": "In our tests on 61 crystals, our DFT code and VASP agreed within 0.05 eV on a centre and 1 point on a share nine times in ten, but another choice of orbitals often changes a share by 10 to 60% of itself, and typically moves a centre by 0.1 eV, or by 0.3 for an early metal's d and 0.7 for a metal's p."}, "notes": ["Our DFT code projects the states on free atoms' orbitals, made orthogonal by Löwdin's method, and our own script averages over energy, so counts and shares are approximate.", "A shell's centre is the mean energy of the middle 80% of its filled states, over all its element's atoms, and its marks are the means around their 10% and 90% points. Its count includes its share of the bonds, so a formally empty shell has one too.", "Energies are from the valence-band top, and states are counted down to −12 eV. A shell may have gaps between its marks, so its centre is a mean and needn't be a level. Weight in a distant band can pull a mark far out, and the centre too.", "The shares of the highest filled and the lowest empty state are means over any states that are degenerate with them. Those within 0.3 eV can differ, since a flatter band nearby can outweigh that state.", "The rest of the states lies in shells that aren't named, such as most elements' outer s, or in no orbital, as between the atoms. Most metals' empty p shells aren't projected on, so their neighbours' counts and shares take in part of that weight.", "The remaining notes are on the crystal's structure and ground state.", "The gap in r²SCAN is typically 20 to 30% too narrow, by our tests."], "caution": "Some of these results are doubtful; see the notes after them.", "structure": {"cell": {"a": 3.379, "b": 5.018, "c": 6.123, "alpha": 78.45, "beta": 84.81, "gamma": 81.87}, "sites": [["Li", "1a", 0, 0, 0], ["H", "1a", 0.3968, 0.3753, 0.0465], ["H", "1a", 0.4563, 0.3351, 0.8012], ["H", "1a", 0.7241, 0.2204, 0.428], ["C", "1a", 0.0732, 0.8682, 0.5054], ["C", "1a", 0.2929, 0.6343, 0.3922], ["O", "1a", 0.0895, 0.87, 0.7023], ["O", "1a", 0.2496, 0.6509, 0.1904], ["O", "1a", 0.4544, 0.2325, 0.9555], ["O", "1a", 0.5029, 0.4474, 0.517], ["O", "1a", 0.8767, 0.0562, 0.36]], "relaxed_in": "r²SCAN", "starting_structure": "a calculated one from the Materials Project"}, "values": {"filled_shells": {"H 1s": {"electrons_per_atom": 0.4, "centre_eV": -7.1, "lower_mark_eV": -10.5, "upper_mark_eV": -3.7}, "C 2p": {"electrons_per_atom": 1.9, "centre_eV": -6.34, "lower_mark_eV": -11.2, "upper_mark_eV": -3.0}, "O 2p": {"electrons_per_atom": 4.8, "centre_eV": -3.5, "lower_mark_eV": -7.5, "upper_mark_eV": -0.8}}, "shares_within_0.3_eV_of_the_valence_band_top_percent": {"O 2p": 88, "C 2p": 6, "H 1s": 1, "the rest": 5}, "shares_within_0.3_eV_of_the_conduction_band_bottom_percent": {"C 2p": 47, "O 2p": 47, "the rest": 5}, "shares_of_the_highest_filled_state_percent": {"O 2p": 85, "C 2p": 8, "the rest": 6}, "shares_of_the_lowest_empty_state_percent": {"C 2p": 50, "O 2p": 47, "the rest": 3}}, "ground_state": {"method": "r²SCAN", "program": "our DFT code", "energy_above_hull_meV_per_atom": 54, "magnetic_order": "none"}, "notes_on_the_results": {"notes": ["What a shell has below the lowest energy that is counted, as in the 2s bands of N, O and F, is left out, so its count can be short. That limit may run through a band here, so the marks and centres of H 1s and C 2p may depend on it."]}, "run_times": {"this_property": ["Our DFT code, r²SCAN single point with density of states (11 atoms, 200 k-points, 2,040-point k-mesh for the density of states): 37 s on 16 vCPUs (AMD EPYC)."]}}